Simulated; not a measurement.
{"formula": "In2O3", "space_group": "Ia-3", "property": "a structure, formation energy and energy above competing phases from up to four learned potentials", "method": {"name": "a look by learned potentials, starting from the crystal as relaxed in r²SCAN", "program": "UPET 0.3.1; MACE 0.3.16; ASE 3.30", "run_in": "the learned potential PET-MAD", "as_run": ["Learned potentials relaxed the crystal again, with its symmetry kept, so the structure and all values here come from their relaxations and not from DFT's. They give no moments and no gap. This is PET-MAD's structure."], "in_general": "Up to four learned potentials, and not DFT, relax the crystal, its elements and its likeliest competing phases: PET-MAD 1.6 and PET-OMATPES, which learned r²SCAN, and PET-OMat and MACE-MPA-0, which learned PBE. The first that suits it gives the values. None has dispersion or tells magnetic orders apart. For nine in ten dense, nonmagnetic crystals, volume was within 1% of r²SCAN's, and energy above competing phases within 25 meV per atom. ASE relaxes each structure, and our own scripts compare their energies. A gas is taken as a solid, with a fixed correction to r²SCAN's gas in the potentials that learned that functional."}, "notes": ["potential | learned from | space group | volume (Å³ per atom) | formation energy (eV per atom) | height above the lowest mixture (meV per atom) | height above the formula's lowest other listed structure (meV per atom)", "Fixed settings of the potentials' relaxations of a crystal and its competing phases, unless a run says otherwise: BFGS moves the atoms and the cell together, in steps of up to 0.15 Å, until the forces are under 0.003 eV/Å or ten energies in a row lie within 0.04 meV per atom. It stops after 300 steps, or fewer in a cell of over 20 atoms, and has then settled only if its energy moved by under 2 meV per atom in the last fifth of those steps."], "values": {"volume_in_a_learned_potential_at_its_own_relaxed_structure_in_Å³_per_atom": 13.09, "formation_energy_in_a_learned_potential_at_its_own_relaxed_structures_in_eV_per_atom": -1.855, "energy_above_competing_phases_in_a_learned_potential_at_its_own_relaxed_structures_in_meV_per_atom": -628}, "structure": {"cell": {"a": 10.158}, "sites": [["In", "8a", 0, 0, 0], ["In", "24d", 0.2839, 0, 0.25], ["O", "48e", 0.0954, 0.1401, 0.6321]], "relaxed_in": "r²SCAN", "starting_structure": "a measured one from the Crystallography Open Database"}, "notes_on_the_results": {"notes": ["Learned potentials relaxed the crystal again, with its symmetry kept, so the structure and all values here come from their relaxations and not from DFT's. They give no moments and no gap. This is PET-MAD's structure.", "Relaxed In₂O₃: space group Ia-3, 40 atoms in the primitive cell, 13.09 Å³ per atom, 7.04 g/cm³", "{\"group\": \"Ia-3\", \"cell\": {\"a\": 10.156}, \"sites\": [[\"In\", \"8a\", 0, 0, 0], [\"In\", \"24d\", 0.2837, 0, 0.25], [\"O\", \"48e\", 0.0957, 0.1404, 0.6318]]}", "Neighbours: In1 has 6 O at 2.18 Å [InO₆ octahedron, angles 81 to 99°]. In2 has 6 O (2 at 2.14, 2 at 2.20 and 2 at 2.23 Å). O has 4 In at 2.14 to 2.23 Å. The shortest In–In distance is 3.36 Å.", "PET-MAD | r²SCAN | Ia-3 | 13.09 | −1.855 | −628 | −15", "PET-OMATPES | r²SCAN | Ia-3 | 13.17 | −1.827 | −510 | −20", "PET-OMat | PBE | Ia-3 | 13.65 | −1.583 | −474 | −29", "MACE-MPA-0 | PBE | Ia-3 | 13.65 | −1.534 | −483 | −23", "Each potential's energies are on its own scale. It relaxed the elements too, and the listed phases that were likeliest to compete: 2 compounds of other formulas and 2 other structures of this formula. In PET-MAD the energy above these competing phases is −628 meV per atom, which is the height above the mixture.", "In each potential, the lowest mixture is 60% InO₂ (from the Materials Project, space group Pnnm) and 40% InO (from Alexandria, space group I4/mmm), by atoms. In each potential, the formula's lowest other listed structure is In₂O₃ (from the Materials Project, space group R-3c).", "The two that learned r²SCAN differ by over 40 meV per atom in a height, although their atoms are arranged alike, so at least one of them is far off here.", "Relaxing the crystal took 5 steps in PET-MAD, 5 steps in PET-OMATPES (from PET-MAD's result), 8 steps in PET-OMat and 8 steps in MACE-MPA-0."]}, "run_times": {"this_calculation": ["The learned potentials MACE-MPA-0, PET-MAD, PET-OMat and PET-OMATPES, relaxation in each, 9 runs: from 21 s (40 atoms) to 48 s (8 atoms) on 4 vCPUs (AMD EPYC), summing to 4.4 min."]}}